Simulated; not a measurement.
{"formula": "Mg2Au6Zn", "space_group": "P4_2/mnm", "property": "Bader charges", "method": {"name": "r²SCAN, with Bader's analysis of the density", "program": "our DFT code", "known_error": "In our tests on over 100 crystals, our DFT code's and VASP's mean charges of an element differed by 0.01 e in the median, and by about 0.3 e at most, in perchlorates, where our DFT code's match a calculation with all the electrons."}, "notes": ["Sites are numbered by element in the order of the structure's list, and are given only where an element's atoms differ by 0.05 e or more.", "A Bader charge is not an oxidation state: in a salt it's usually smaller, and in an alloy it also counts how the atoms share the space.", "Our own script averages the atoms' charges, and gives any maximum of the density on a bond between two like atoms of a non-metal or metalloid to those atoms.", "Electrons between the atoms, as in an electride, count as an atom's unless the density has a maximum there.", "The values leave out spin–orbit coupling."], "values": {"mean_charges_e": {"Mg": 1.65, "Au": -0.64, "Zn": 0.56}, "charges_of_unlike_sites_e": {"Au1": -0.73, "Au2": -0.6}, "mean_basin_volumes_Å3": {"Mg": 5.4, "Au": 21.6, "Zn": 11.8}}, "structure": {"cell": {"a": 8.486, "c": 4.225}, "sites": [["Mg", "4f", 0.3076, 0.3076, 0], ["Au", "4g", 0.3647, 0.6353, 0], ["Au", "8i", 0.0189, 0.674, 0], ["Zn", "2a", 0, 0, 0]], "relaxed_in": "r²SCAN", "starting_structure": "a calculated one from the Alexandria database"}, "ground_state": {"method": "r²SCAN", "program": "our DFT code", "energy_above_hull_meV_per_atom": 5, "magnetic_order": "none"}, "run_times": {"this_property": ["Our DFT code, r²SCAN single point with Bader charges (18 atoms, 300 k-points): 79 s on 4 vCPUs (Intel Xeon)."]}}